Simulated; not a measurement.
{"material": "amorphous Al₆₉Ti₃₁ oxide", "nominal_atomic_percent": {"Al": 25.99, "O": 62.34, "Ti": 11.68}, "how_its_cells_were_made": "The learned potential PET-MAD-S 1.6 cooled 6 melts of about 100 atoms (starting temperature 2900 to 3600 K) at 64 to 80 K/ps, with its pressure corrected to DFT's, to 45% of their starting temperature, and then to 300 K in a few ps. VASP, in r²SCAN+rVV10 without spin, then relaxed each glass's atoms and volume at 0 K. Springs kept the hot anions from pairing. So fast a quench leaves more disorder than a real glass has, and the composition may really crystallise or unmix.", "cell": "Number 6 of 6. One cell's values scatter about the glass's.", "atoms_in_the_cell": {"Al": 26, "O": 61, "Ti": 11}, "structure": {"method": "A learned potential's quench, last relaxed in r²SCAN+rVV10 by our DFT code.", "cubic_cell_side_angstrom": 10.236, "positions_angstrom": {"Al": [[8.53, 5.05, 7.88], [1.81, 1.61, 1.62], [0.19, 4.77, 5.13], [7.82, 3.18, 4.5], [7.14, 2.01, 1.69], [3.32, 5.34, 9.8], [9.79, 7.46, 3.79], [5.8, 2.07, 6.07], [7.28, 4.71, 0.66], [3.3, 0.59, 4.53], [5.29, 9.49, 2.22], [8.21, 0.27, 9.67], [0.95, 7.17, 8.41], [2.76, 5.9, 5.71], [6.44, 9.07, 6.97], [4.79, 7.99, 4.6], [9.04, 9.69, 5.71], [4.65, 5.32, 2.69], [6.11, 2.79, 9.04], [0.93, 8.65, 1.37], [6.96, 6.91, 2.35], [8.66, 1.66, 7.35], [4.49, 2.21, 1.8], [8.85, 7.44, 9.92], [8.36, 9.74, 2.49], [3.27, 2.68, 9.19]], "O": [[9.42, 3.36, 7.89], [0.31, 1.59, 2.68], [8.36, 3.52, 1.47], [5.35, 6.88, 3.39], [6.22, 7.89, 5.67], [2.99, 9.49, 9.02], [7.07, 2.17, 3.38], [1.54, 6.76, 6.76], [7.05, 6.04, 7.29], [7.28, 4.41, 9.14], [9.52, 3.58, 4.12], [8.15, 6.79, 3.78], [0.31, 8.23, 9.99], [1.98, 4.1, 9.09], [3.0, 10.04, 6.29], [4.5, 3.55, 2.95], [4.25, 5.58, 6.62], [4.91, 6.36, 9.3], [7.38, 1.54, 8.73], [3.19, 7.63, 5.23], [4.6, 1.6, 8.68], [3.38, 5.41, 1.34], [0.33, 5.2, 1.51], [0.9, 8.9, 7.68], [4.49, 8.52, 0.97], [8.06, 6.44, 0.88], [5.6, 0.85, 1.69], [5.21, 8.82, 8.22], [1.42, 0.01, 0.8], [10.02, 8.28, 5.35], [3.27, 5.38, 3.96], [6.17, 5.37, 1.81], [9.7, 8.55, 2.35], [1.91, 1.59, 8.54], [1.88, 1.96, 4.95], [7.6, 2.23, 5.98], [3.14, 1.38, 2.87], [9.77, 0.86, 8.88], [0.63, 6.1, 4.03], [6.91, 8.74, 2.36], [8.78, 0.03, 4.09], [2.47, 6.85, 9.34], [9.92, 0.96, 6.18], [4.42, 4.05, 9.17], [1.91, 7.51, 2.18], [3.16, 2.29, 0.64], [4.52, 9.56, 3.85], [8.04, 9.67, 7.07], [8.25, 0.69, 1.17], [6.76, 4.62, 4.79], [9.04, 5.35, 6.1], [4.3, 2.09, 5.14], [1.59, 9.77, 4.32], [1.73, 3.66, 2.83], [5.81, 3.37, 7.29], [1.82, 4.34, 5.64], [0.53, 2.64, 0.54], [9.57, 6.31, 8.67], [5.6, 0.35, 6.56], [6.05, 2.96, 0.62], [7.9, 8.83, 9.63]], "Ti": [[0.61, 2.89, 9.0], [4.12, 0.11, 7.76], [4.11, 8.0, 9.59], [5.43, 5.16, 7.82], [7.35, 6.13, 5.4], [1.15, 10.09, 9.11], [10.08, 3.55, 2.12], [1.84, 5.73, 2.44], [1.71, 8.59, 5.92], [3.0, 3.35, 4.18], [0.46, 1.05, 4.42]]}}, "density": {"method": "The volume that VASP's r²SCAN+rVV10 gave after the learned potential's quench.", "known_error": "It was 4% from the measured density (root mean square) in 45 oxide glasses and dense films.", "g_per_cm3": 3.41}, "thermal_conductivity": {"method": "Calculated by the harmonic theory of Allen and Feldman, in r²SCAN+rVV10 without spin, by our plane-wave PAW DFT code. That relaxed the cell's atoms again at its volume, to 0.003 eV/Å, and found its force constants by perturbation theory, at 500 eV and Γ. They were interpolated to 4×4×4 wavevectors, with the long-ranged forces of the Born charges. A mode's diffusivity sums its couplings to the others by the heat flux, and we gave that sum's delta function a Gaussian's standard deviation of 1.5 meV, which is four spacings of the lower half of the modes. The modes have Bose–Einstein statistics, and the structure is frozen at every temperature. Anharmonicity, the long free paths of sound waves, any electrons' heat and a film's interfaces are left out.", "known_error": "It usually reads low, and it failed its check on films. For about 55 bulk oxide glasses at room temperature, it gave a median 0.8 of the measured value, and 0.65 to 1.1 for eight in ten. About a quarter of those were measured as diffusivities, which we multiplied by our own heat capacities. For 19 oxide and nitride films the median was 0.8 too, but that range was 0.5 to 1.6, and it predicted the changes between one laboratory's films no better than assuming none. In–Zn and In–Ga–Zn oxides read 0.45 to 0.75, and no oxide of Hf or Zr could be checked. Other temperatures are nearly unchecked, and the cold values can be much lower still, as Si₃N₄'s was at 100 K.", "cautions": ["Some of these results are doubtful; see the notes after them."], "at_300_k_w_per_m_k": 1.4, "along_x_y_and_z_at_300_k_w_per_m_k": [1.42, 1.48, 1.32], "by_temperature_w_per_m_k": {"100 K": 0.55, "150 K": 0.863, "200 K": 1.1, "250 K": 1.28, "300 K": 1.4, "400 K": 1.56, "500 K": 1.66, "600 K": 1.71}, "notes_on_the_results": {"cautions": ["In this cell, halving or doubling the Gaussian changes the value at 100 K by 11%."]}}, "dielectric_response": {"method": "Perturbation theory in r²SCAN+rVV10 by our DFT code, on a shifted 2×2×2 mesh, with the ions' part from the harmonic modes at Γ. One soft mode can dominate that part in a cell.", "known_error": "These weren't themselves checked against measurements. In 356 oxide cells both constants were a median 2% above those of a method in VASP, whose static constant erred by about 25% against measured oxides. That one was 1.6 to 1.8 times too high for five of nine films with much La or Zr, and only 0.4 to 0.6 of the four highest measured constants, those of Nb₂O₅, SrTa₂O₆, LaLuO₃ and a bismuth borate.", "electronic_dielectric_constant": 3.6, "static_dielectric_constant": 11.8, "mean_born_charges_e": {"Al": 2.95, "O": -2.05, "Ti": 4.42}}, "run_times": ["r²SCAN+rVV10 relaxation, perturbation theory with a field and Allen–Feldman sums in our DFT code (98 atoms): 527 s on 16 vCPUs (AMD EPYC)."]}